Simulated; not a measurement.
{"formula": "Sr4NiFe3O12", "space_group": "Im-3m", "property": "magnetic ground state among collinear orders", "method": {"name": "r²SCAN+U (U = 2.4 eV on Ni and 2.5 eV on Fe)", "program": "dft", "known_error": "On oxides and halides with a U in our tests, it told rightly whether a magnet has a net moment or is an antiferromagnet in 158 of 184, missed measured ordered moments by 0.3 μB on average, and gave an order to 10 of 11 that really have none. Its competing phases and elements may have used any of our builds. Put on one zero, their energies agreed within 0.13 meV per atom in nine of ten, but about one magnetic run in fifty ended in another state."}, "notes": ["The moments are spins alone, and a site's is that within a sphere whose radius is about 0.4 of its atom's shortest bond.", "The polarisation is averaged over about 0.1 eV.", "Moments that are too large can reverse the polarisation's sign, as they do in iron."], "caution": "Some of these results are doubtful; see the notes after them.", "values": {"magnetic_order": "ferromagnetic", "kind_of_order_is_decided_in_this_method": true, "net_moment_μB_per_formula_unit": 12.19, "magnetisation_T": 0.63, "site_moments_μB": {"Ni": 1.27, "Fe": 3.29}, "spin_polarisation_at_fermi_level_percent": 1, "list_of_orders": [{"order": "parallel spins", "energy_meV_per_magnetic_atom": 0}, {"order": "spins opposed in 1/6 of the Fe–Ni pairs at 3.83 Å, 1/6 of the Fe–Fe pairs at 3.83 Å and 1/3 of the Fe–Ni pairs at 5.42 Å", "energy_meV_per_magnetic_atom": 63}, {"order": "spins opposed in 1/3 of the Fe–Ni pairs at 3.83 Å, 1/3 of the Fe–Fe pairs at 3.83 Å and 2/3 of the Fe–Ni pairs at 5.42 Å", "energy_meV_per_magnetic_atom": 121}, {"order": "Fe opposed to Ni (spins opposed in all of the Fe–Ni pairs at 3.83 Å, none of the Fe–Fe pairs at 3.83 Å and all of the Fe–Ni pairs at 5.42 Å)", "energy_meV_per_magnetic_atom": 198}, {"order": "spins opposed in all of the Fe–Ni pairs at 3.83 Å, all of the Fe–Fe pairs at 3.83 Å and none of the Fe–Ni pairs at 5.42 Å", "energy_meV_per_magnetic_atom": 434}]}, "structure": {"cell": {"a": 7.667}, "sites": [["Sr", "8c", 0.25, 0.25, 0.25], ["Ni", "2a", 0, 0, 0], ["Fe", "6b", 0, 0.5, 0.5], ["O", "12d", 0.25, 0, 0.5], ["O", "12e", 0.2556, 0, 0]], "relaxed_in": "r²SCAN+U (U = 2.4 eV on Ni and 2.5 eV on Fe)", "starting_structure": "a calculated one from the Alexandria database"}, "ground_state": {"method": "r²SCAN+U", "program": "dft", "energy_above_hull_meV_per_atom": 23}, "notes_on_the_results": {"notes": ["By their coarse meshes of k-points, the list's energies can be several meV off.", "The pairs that O bridges at over 140° are Fe–O–Fe at 3.83 Å (180°); and Fe–O–Ni at 3.83 Å (180°).", "This is the lowest state found from 11 collinear starts. The list's distances and energies, per Ni or Fe atom, are from rougher runs with fewer k-points, on the structure relaxed from parallel spins. With the two compared states relaxed and with the full k-points, the best other state of short period (spins opposed in 1/3 of the Fe–Ni pairs at 3.83 Å, 1/3 of Fe–Fe at 3.83 Å and 2/3 of Fe–Ni at 5.42 Å) lies 118 meV per Ni or Fe atom higher. An order that turns over less often, as with two layers up and two down, or unevenly, as with one spin in four, lies closer to parallel spins, at +62 meV per Ni or Fe atom with the full k-points, but isn't counted as the best other state. The list leaves out further states, from +127 up.", "The electrons with a U may settle in several states, and this is the lowest that a search found in this cell.", "It isn't a half-metal: the minority spin has a gap of 1.49 eV, but the Fermi level lies 0.06 eV below it.", "The crystal comes out as a metal with its U, which suits insulators: a U favours moments, and an order of charges or orbitals that would open a gap can be missed."]}}